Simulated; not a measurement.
{"material": "amorphous B₇₀H₁₈N₁₂ at 1.861 g/cm³", "family": "covalent amorphous films", "design": {"base": "B", "second": "N", "second_percent": 12, "third": "H", "third_percent": 18, "fourth": null, "fourth_percent": 0, "packing": 75}, "nominal_atomic_percent": {"B": 70.0, "H": 18.0, "N": 12.0}, "method": "One cell of this glass, which learned potentials quenched from the melt and DFT then relaxed. One cell's values scatter about the glass's. Springs hindered gas molecules from forming while it was hot, and where there is Si they also hinder any O from bonding to C or H. The density is an input. So fast a quench leaves far more dangling bonds than a real film has, and the composition may really crystallise or unmix. VASP then calculated the cells in r²SCAN+rVV10 at one k-point, without spin. A cell counts as relaxed if no force is over 0.15 eV/Å. A learned potential proposes how the ions follow a strain or a field, and directions in which it slides are pinned. That can leave one cell's modulus a fifth too high. The moduli are Voigt's averages, an upper bound. Neighbours are counted within 0.4 Å of the sum of their covalent radii but not across four-membered rings, and their means are over the atoms other than hydrogen. The mean bond length averages each kind of bond's median, and leaves out bonds to hydrogen. The formation energy is from the elements' crystals and molecules, whose runs had their own cutoff and k-meshes, with no correction. The electrons' responses are plain r²SCAN's. The spectrum is of independent electrons on a finer mesh, with the empty bands raised by HSE06's shift. The index is at 633 nm, from ε∞ in a finite field, with that spectrum's dispersion. A defect's absorption can pull a cell's index below √ε∞.", "check_against_measurements": {"summary": "Against measurements on deposited films, at their measured densities, this method's mean error, and its root-mean-square error in a change, were: Young's modulus 15% high and 31% (9 cases, and 4 with no value); index 31% high and 76% (10 cases, and 7 with no value); dielectric constant κ 4% low and 23% (13 cases, and 1 with no value). Over amorphous materials of all sorts, they were 1% high and 2% for 50 bond lengths, and 1% high and 13% for 53 coordination numbers. The index did no better than predicting no change. No formation energy or thermal conductivity was compared.", "properties": {"Young's modulus": {"bar": "missed, with an error in a change of 31%, against a bar of 22% and 143% for predicting no change", "least_change_taken_as_resolved": "37%"}, "dielectric constant κ": {"bar": "missed, with an error in a change of 23%, against a bar of 15% and 40% for predicting no change", "least_change_taken_as_resolved": "27%"}, "mean bond length": {"bar": "missed, with an error in a change of 2.7% among films, against a bar of 2% and 22% for predicting no change", "least_change_taken_as_resolved": "4%"}, "mean coordination number": {"bar": "missed, with an error in a change of 13% (15% among films), against a bar of 10% and 69% for predicting no change", "least_change_taken_as_resolved": "17%"}}, "failed": {"refractive index": "an error in a change of 76%, against a bar of 3.5% and 18% for predicting no change"}}, "atoms_in_the_cell": {"B": 81, "H": 21, "N": 14}, "density_g_per_cm3": 1.861, "youngs_modulus_gpa": 152.254, "mean_coordination": 5.063, "mean_bond_length_angstrom": 1.723, "formation_energy_ev_per_atom": -0.089, "pressure_gpa": -1.767, "bulk_modulus_gpa": 78.944, "shear_modulus_gpa": 64.593, "hse06_gap_between_levels_at_gamma_ev": 1.048, "failures": ["It gave no response to a field. Its ε∞ was very uneven or far too large, as a level in the gap can make it, and is left out."], "structure_from_the_learned_potential": {"cubic_cell_side_angstrom": 9.916, "positions_angstrom": {"B": [[6.005, 5.847, 0.994], [7.329, 5.88, 7.856], [1.973, 7.495, 5.282], [1.683, 6.958, 7.01], [4.159, 0.012, 8.748], [3.954, 5.54, 6.055], [3.653, 8.136, 5.245], [2.798, 8.832, 9.046], [8.184, 1.903, 6.931], [1.316, 1.432, 9.599], [4.703, 3.76, 0.045], [3.04, 7.414, 8.078], [3.547, 9.714, 0.479], [0.63, 0.788, 3.734], [6.101, 6.38, 5.075], [2.618, 1.274, 0.836], [8.276, 5.93, 0.201], [7.959, 2.083, 8.723], [7.191, 0.575, 9.349], [9.055, 0.462, 6.309], [9.395, 7.838, 7.828], [8.614, 4.785, 5.094], [9.846, 5.624, 8.428], [6.479, 9.41, 4.887], [2.556, 8.495, 6.524], [2.857, 4.17, 1.384], [8.825, 0.7, 3.136], [2.216, 4.612, 8.92], [9.427, 9.699, 4.574], [8.883, 7.936, 4.607], [6.711, 2.05, 6.146], [4.751, 7.071, 5.989], [4.289, 5.458, 2.669], [0.616, 7.534, 4.298], [8.055, 9.147, 5.492], [3.615, 1.506, 8.02], [8.466, 0.478, 8.114], [1.754, 9.74, 0.323], [2.843, 9.847, 7.608], [7.787, 6.341, 4.601], [0.643, 5.178, 0.787], [9.274, 3.34, 4.399], [6.862, 2.883, 7.623], [1.863, 5.947, 2.784], [9.32, 6.648, 2.373], [6.533, 7.544, 9.357], [7.975, 7.46, 3.182], [6.462, 2.528, 4.6], [7.196, 5.426, 5.948], [5.6, 5.397, 8.415], [7.991, 2.908, 5.326], [4.069, 1.407, 9.805], [7.031, 9.182, 8.237], [7.876, 9.233, 3.81], [7.999, 2.305, 3.568], [2.819, 5.758, 7.447], [9.691, 2.244, 3.086], [4.425, 6.33, 7.569], [6.217, 1.928, 8.933], [3.286, 6.534, 4.731], [4.69, 3.177, 3.186], [5.722, 0.263, 8.207], [8.281, 8.912, 7.092], [2.202, 5.75, 5.819], [2.71, 2.372, 9.341], [5.69, 0.858, 5.538], [5.379, 8.045, 4.717], [6.35, 8.581, 3.274], [1.363, 0.011, 8.54], [0.825, 2.356, 4.549], [3.972, 2.849, 7.089], [5.466, 1.748, 7.273], [6.482, 4.467, 7.226], [9.843, 9.481, 7.721], [4.761, 4.393, 7.111], [5.487, 4.668, 5.457], [0.677, 0.868, 5.501], [7.675, 7.621, 8.019], [9.69, 2.386, 6.008], [1.383, 9.905, 6.764], [6.307, 6.81, 3.405]], "H": [[7.252, 0.31, 0.589], [3.194, 2.747, 6.192], [4.728, 2.018, 2.9], [8.681, 7.714, 8.936], [4.54, 0.978, 5.268], [5.824, 9.05, 2.323], [1.522, 0.258, 3.167], [0.116, 2.641, 2.025], [2.439, 4.458, 7.665], [1.887, 2.88, 4.559], [4.143, 9.118, 1.313], [1.5, 4.878, 5.465], [7.427, 2.898, 2.693], [5.404, 7.857, 9.402], [8.741, 0.244, 2.036], [0.296, 2.988, 6.9], [0.991, 9.169, 1.036], [9.502, 5.06, 5.844], [8.637, 2.733, 9.43], [0.284, 1.953, 9.793], [2.55, 1.797, 1.901]], "N": [[3.192, 6.114, 3.327], [1.729, 4.971, 1.714], [5.449, 4.993, 9.882], [9.332, 5.828, 1.188], [5.46, 3.569, 4.366], [5.601, 5.966, 2.384], [3.102, 3.83, 9.848], [7.079, 6.722, 0.478], [4.006, 4.069, 2.261], [8.461, 5.429, 8.774], [0.68, 6.742, 3.108], [0.334, 6.734, 7.591], [5.171, 2.415, 9.875], [0.915, 4.96, 9.302]]}}, "structure_relaxed_by_dft": {"cubic_cell_side_angstrom": 9.916, "positions_angstrom": {"B": [[6.081, 5.859, 1.087], [7.282, 5.903, 7.964], [2.005, 7.5, 5.338], [1.72, 6.951, 7.042], [4.199, 9.83, 8.918], [3.952, 5.52, 6.125], [3.67, 8.071, 5.062], [2.783, 8.723, 9.114], [8.251, 2.014, 7.093], [1.468, 1.381, 9.209], [5.085, 3.646, 0.677], [3.067, 7.275, 8.179], [3.408, 9.694, 0.595], [0.637, 0.858, 3.754], [6.084, 6.462, 5.195], [2.519, 1.32, 0.685], [8.284, 5.974, 0.267], [8.008, 2.082, 8.858], [7.31, 0.452, 9.23], [8.989, 0.658, 6.33], [9.393, 7.838, 7.709], [8.564, 4.844, 5.075], [9.82, 5.7, 8.473], [6.423, 9.558, 4.698], [2.943, 8.364, 6.559], [2.827, 4.147, 1.254], [8.82, 0.771, 3.054], [2.093, 4.615, 8.942], [9.377, 9.794, 4.499], [8.847, 8.062, 4.811], [6.725, 2.161, 6.239], [4.624, 7.122, 6.081], [4.353, 5.38, 2.656], [0.629, 7.551, 4.395], [7.946, 9.527, 5.438], [3.776, 1.395, 8.092], [8.588, 0.552, 8.085], [1.655, 9.76, 0.226], [2.959, 9.758, 7.67], [7.739, 6.353, 4.622], [0.623, 5.224, 0.846], [9.268, 3.388, 4.391], [6.896, 2.874, 7.775], [1.877, 5.879, 2.841], [9.324, 6.673, 2.476], [6.463, 7.197, 9.15], [7.979, 7.493, 3.274], [6.428, 2.462, 4.588], [7.141, 5.345, 5.968], [5.642, 5.298, 8.566], [7.881, 3.137, 5.201], [4.148, 1.339, 0.06], [7.008, 9.176, 7.958], [7.887, 9.268, 3.758], [7.958, 2.401, 3.485], [2.745, 5.655, 7.451], [9.673, 2.311, 3.075], [4.373, 6.222, 7.685], [6.254, 1.844, 9.079], [3.279, 6.446, 4.751], [4.637, 3.131, 3.227], [5.739, 0.23, 8.308], [8.353, 8.475, 6.583], [2.179, 5.727, 5.836], [2.962, 2.401, 9.259], [5.682, 1.013, 5.464], [5.287, 8.071, 4.573], [6.4, 8.578, 3.207], [1.395, 9.688, 8.44], [0.814, 2.45, 4.551], [3.97, 2.849, 7.234], [5.506, 1.683, 7.327], [6.497, 4.448, 7.297], [9.825, 9.491, 7.535], [4.753, 4.392, 7.254], [5.406, 4.659, 5.514], [0.697, 0.917, 5.542], [7.644, 7.649, 7.9], [9.613, 2.412, 5.948], [1.526, 0.122, 6.769], [6.284, 6.85, 3.488]], "H": [[7.541, 9.814, 0.347], [3.148, 2.719, 6.37], [4.563, 1.968, 2.981], [8.606, 7.821, 8.777], [4.501, 1.04, 5.268], [5.871, 9.004, 2.23], [1.539, 0.331, 3.183], [0.096, 2.735, 2.02], [2.252, 4.47, 7.639], [1.884, 2.966, 4.57], [3.833, 9.138, 1.555], [1.438, 4.899, 5.446], [7.483, 3.066, 2.593], [5.432, 7.76, 9.23], [8.867, 0.371, 1.93], [0.099, 3.067, 6.888], [0.78, 9.366, 0.932], [9.318, 5.085, 5.991], [8.638, 2.68, 9.667], [0.592, 2.101, 8.872], [2.205, 1.948, 1.656]], "N": [[3.228, 5.909, 3.383], [1.747, 4.971, 1.713], [5.571, 4.87, 0.128], [9.331, 5.882, 1.263], [5.35, 3.554, 4.403], [5.646, 5.948, 2.467], [2.909, 3.8, 9.756], [7.077, 6.753, 0.498], [4.152, 3.996, 2.005], [8.457, 5.478, 8.829], [0.693, 6.719, 3.214], [0.361, 6.762, 7.606], [5.319, 2.282, 0.256], [0.85, 5.05, 9.344]]}}, "run_times": ["melt and quenches on learned NEPs in LAMMPS, and an anneal on PET-MAD-S 1.6, 6 runs (114 to 116 atoms): 5,723 to 5,907 s each on 4 vCPUs (AMD EPYC).", "r²SCAN+rVV10 relaxation in VASP, 5 runs (114 to 116 atoms): 583 to 1,561 s each on 16 vCPUs (AMD EPYC, Intel Xeon).", "r²SCAN response to a field in VASP, 3 runs (114 to 116 atoms): 664 to 1,172 s each on 16 vCPUs (AMD EPYC, Intel Xeon).", "r²SCAN+rVV10 force constants in VASP, with no result: 345 s on 16 vCPUs (AMD EPYC).", "r²SCAN+rVV10 elastic constants in VASP, 5 runs (114 to 116 atoms): 851 to 1,345 s each on 16 vCPUs (AMD EPYC).", "HSE06 levels in VASP, 3 runs (114 to 116 atoms): 69 to 75 s each on 16 vCPUs (AMD EPYC).", "r²SCAN optical spectrum in VASP, 3 runs (114 to 116 atoms): 248 to 278 s each on 16 vCPUs (AMD EPYC, Intel Xeon).", "r²SCAN+rVV10 force constants in VASP, 2 runs (114 atoms): 443 to 676 s each on 16 vCPUs (AMD EPYC, Intel Xeon)."]}